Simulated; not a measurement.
{"series": "Knocking atoms off amorphous HfO₂ with 6.7 OH per nm², then modified (OH replaced by F: 8 in the cell, or 6.7 per nm²), along the normal", "what_changes": "the kicked atoms", "about": "These values are gathered from the members' own records, and the series may have further members that aren't given here. A pair of members is compared in the methods that have both. The methods disagree on it if two put it in opposite orders, each by more than any stated margin, and it's otherwise too close to tell if one is within that margin. Signs are counted likewise. A percentage is null where the mean size is within the margin. Agreement between methods doesn't show that they're right.", "quantities": [{"quantity": "the least kick that takes it off, in eV", "methods_and_checks": ["Molecular dynamics in r²SCAN in VASP, on few k-points, with each threshold found to within 3%. Where surfaces are compared, each has one site, chosen for its few bonds to the host, and beside a foreign atom if any is. It needn't be the easiest site. A group's atoms all get the same velocity, and the threshold for a recoil of just one of them could be quite different. A sample was searched again in other functionals. Three thresholds in r²SCAN were checked against electron-beam damage. A threshold's largest part is the energy to free an atom, which was checked by 24 elements' cohesive energies, without zero-point or spin–orbit terms. In r²SCAN those are a mean of 0.36 eV (6%) off, and the differences between elements 0.51 eV (25%), of which 94% have the right sign. The three thresholds meet the marks that were set beforehand, and those differences miss theirs, of 20%. Neither check has a surface of this sort, so it's unchecked."], "members": [{"member": "HfF from atom 63, with 5 bonds to F and O", "note": "HfF₃O leaves.", "r²SCAN": 16.6}, {"member": "HfF from atom 87, with 7 bonds to F, Hf and O", "note": "HfF₃O leaves. It probably has to squeeze past another atom. Its own record lists doubts.", "r²SCAN": 25.3}, {"member": "HfF₄ from atom 63, with 5 bonds to Hf and O", "note": "Its own record lists doubts.", "r²SCAN": 11.5}]}, {"quantity": "the frozen removal energy, in eV", "methods_and_checks": ["In VASP, on few k-points. The energy to take the kicked atoms far away with every atom frozen, theirs and the slab's, as single points on the r²SCAN structure. The slab and the free atoms are each neutral, and each the lowest that a few starting spins led to. The other methods start from r²SCAN's electronic states, and only rVV10 has long-range dispersion. Nothing relaxes, so it's more than a desorption energy. It can't be measured."], "members": [{"member": "HfF from atom 63, with 5 bonds to F and O", "r²SCAN": 20.04, "r²SCAN+rVV10": 20.31, "PBEsol": 19.75, "RPBE": 17.78, "HSE06": 20.33}, {"member": "HfF from atom 87, with 7 bonds to F, Hf and O", "note": "Its own record lists doubts.", "r²SCAN": 21.75, "r²SCAN+rVV10": 22.13, "PBEsol": 21.36, "RPBE": 18.91, "HSE06": 21.65}, {"member": "HfF₄ from atom 63, with 5 bonds to Hf and O", "note": "Its own record lists doubts.", "r²SCAN": 12.96, "r²SCAN+rVV10": 13.37, "PBEsol": 12.18, "RPBE": 10.24, "HSE06": 12.74}], "agreement": {"margin": 0.1, "all methods": {"on_each_member's_sign": {"agree": 3, "disagree": 0}, "on_each_pair's_order": {"agree": 3, "disagree": 0}}, "r²SCAN+rVV10 against r²SCAN": {"on_each_member's_sign": {"agree": 3, "disagree": 0}, "on_each_pair's_order": {"agree": 3, "disagree": 0}, "mean_difference": 0.353, "mean_absolute_difference_as_percent_of_the_mean_size": 1.9, "mean_absolute_difference_in_changes_between_members_as_percent_of_their_mean_size": 1.6}, "PBEsol against r²SCAN": {"on_each_member's_sign": {"agree": 3, "disagree": 0}, "on_each_pair's_order": {"agree": 3, "disagree": 0}, "mean_difference": -0.487, "mean_absolute_difference_as_percent_of_the_mean_size": 2.7, "mean_absolute_difference_in_changes_between_members_as_percent_of_their_mean_size": 5.6}, "RPBE against r²SCAN": {"on_each_member's_sign": {"agree": 3, "disagree": 0}, "on_each_pair's_order": {"agree": 3, "disagree": 0}, "mean_difference": -2.61, "mean_absolute_difference_as_percent_of_the_mean_size": 14.3, "mean_absolute_difference_in_changes_between_members_as_percent_of_their_mean_size": 6.6}, "HSE06 against r²SCAN": {"on_each_member's_sign": {"agree": 3, "disagree": 0}, "on_each_pair's_order": {"agree": 3, "disagree": 0}, "mean_difference": -0.01, "mean_absolute_difference_as_percent_of_the_mean_size": 1.1, "mean_absolute_difference_in_changes_between_members_as_percent_of_their_mean_size": 5.8}}}]}